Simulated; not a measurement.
{"formula": "SrMg6Zn6", "space_group": "Immm", "property": "electron–phonon coupling and superconductivity", "method": {"name": "Harmonic phonons and their coupling to the electrons by linear response in r²SCAN, without spin–orbit coupling, and then the isotropic Eliashberg equations, with an assumed μ* of 0.13, the conventional value (arXiv:cond-mat/9604124), which we take at the phonons' root mean square energy", "program": "dft", "known_error": "In our tests on 39 superconductors it gave 0.3 to 5.5 times the measured transition temperature, and typically 1.3 times, on 20 its λ was typically 1.5 times the value inferred from experiment, and a few metals that hardly superconduct, or don't, got transitions of up to 12 K."}, "notes": ["The mesh of phonons stands for a supercell 14 Å wide. The electrons' smearing of 0.4 eV, with which the phonons were calculated, can hide a weak charge-density wave. For the sums over the Fermi surface, the phonons and their coupling were interpolated onto a much denser mesh.", "With an eighth of the points on the mesh for the Fermi surface, λ comes out within 1%. The full mesh's density of states is within 3% of the converged one. The phonons' own mesh wasn't refined. At q = (0, 0.5, 0.5) and q = (0.5, 0, 0.5) in the reciprocal axes of the cell that is given, where a distortion would double the primitive cell, the phonons are merely interpolated, so an instability there could be missed.", "A transition temperature of zero means that none was found down to 0.1 K."], "structure": {"cell": {"a": 5.388, "b": 9.553, "c": 9.65}, "sites": [["Sr", "2a", 0, 0, 0], ["Mg", "4g", 0, 0.351, 0], ["Mg", "4h", 0, 0.2982, 0.5], ["Mg", "4i", 0, 0, 0.3477], ["Zn", "4j", 0.5, 0, 0.2251], ["Zn", "8k", 0.25, 0.25, 0.25]], "relaxed_in": "r²SCAN", "starting_structure": "a calculated one from the Alexandria database"}, "values": {"electron_phonon_coupling_lambda": 0.33, "lambda_by_the_element_that_moves": {"Sr": 0.03, "Mg": 0.12, "Zn": 0.19}, "three_lowest_branches_share_of_lambda_percent": 14, "most_strongly_coupled_share_of_the_zone_that_gives_half_of_lambda_percent": 47, "superconducting_temperature_K": 0.0, "superconducting_temperature_at_other_mu_star_K": {"0.10": 0.17, "0.16": 0}, "superconducting_temperature_anisotropic_K": 0.0, "sommerfeld_coefficient_with_phonon_enhancement_mJ_per_K2_per_mol_of_formula_units": 14, "states_of_both_spins_at_fermi_level_per_eV_per_atom": 0.33, "plasma_energy_eV": 5.3, "root_mean_square_fermi_speed_1e6_m_per_s": 0.79, "coupling_weighted_logarithmic_mean_phonon_energy_meV": 15, "coupling_weighted_root_mean_square_phonon_energy_meV": 18, "lambda_times_mean_square_phonon_energy_meV2": 110, "phonon_energy_below_which_half_of_lambda_lies_meV": 13, "highest_phonon_energy_meV": 37}, "ground_state": {"method": "r²SCAN", "program": "dft", "energy_above_hull_meV_per_atom": 11, "magnetic_order": "none"}, "run_times": {"this_property": ["r²SCAN single point (13 atoms, 45 k-points): 9 s on 4 vCPUs (Intel Xeon).", "r²SCAN single point (13 atoms, 360 k-points): 10 s on 16 vCPUs (Intel Xeon).", "r²SCAN relaxation (13 atoms, 160 k-points, 3 steps): 10 s on 16 vCPUs (Intel Xeon).", "r²SCAN DFPT electron–phonon coupling with its ground state, Boltzmann resistivity and Eliashberg equations (13 atoms, 128 k-points, 16-point q-mesh, 3,456-point fine k- and q-mesh): 60 min on 60 vCPUs (Intel Xeon).", "Together these used 60 vCPU-hours."]}}